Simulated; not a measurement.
{"formula": "FeAl2O4", "space_group": "P1", "property": "effective masses", "method": {"name": "r²SCAN+U without spin–orbit coupling or phonons, as the bare bands' conductivity masses, averaged over each edge's carriers at 300 K", "program": "The DFT code and BoltzTraP2 26.3.1"}, "notes": ["A carrier's mass is the harmonic mean over directions.", "The distance to the next band is the least at one k-point, among the states within 0.1 eV of the edge.", "A density-of-states mass is that of one band with both spins which would hold as many carriers.", "The moments are held in their order, which a real crystal may have lost at 300 K. Another order, even of nearly the same energy, can halve or double a heavy mass.", "Values are capped at 50 mₑ. A heavier mass is only rough, and the interpolation's noise can make it far too light.", "These masses can depend strongly on the U, and with the same U two codes differed by a quarter in one of our tests. Real carriers in such a crystal may hop as small polarons, which are left out.", "Coordinates of k are in the reciprocal axes of the conventional cell.", "The remaining notes are on the crystal's structure and ground state.", "In our tests on oxides, the gap in r²SCAN with a U missed measured ones by 0.5 eV on average, and was about as often too wide as too narrow.", "r²SCAN+U can choose the wrong magnetic order, or give one to a crystal that really has none.", "With a U, an order of the d orbitals can distort a crystal far more than it really does."], "caution": "Some of these results are doubtful; see the notes after them.", "structure": {"cell": {"a": 5.738, "b": 5.761, "c": 14.173, "alpha": 89.38, "beta": 89.8, "gamma": 60.26}, "sites": [["Fe", "1a", 0, 0, 0], ["Fe", "1a", 0.001, 0.9976, 0.7512], ["Fe", "1a", 0.3277, 0.339, 0.0809], ["Fe", "1a", 0.6615, 0.6647, 0.4165], ["Fe", "1a", 0.6655, 0.6631, 0.6617], ["Fe", "1a", 0.9966, 0.0022, 0.3777], ["Al", "1a", 0.0015, 0.4973, 0.8738], ["Al", "1a", 0.1607, 0.1625, 0.5442], ["Al", "1a", 0.1613, 0.6684, 0.5428], ["Al", "1a", 0.3279, 0.3374, 0.3297], ["Al", "1a", 0.332, 0.8359, 0.2053], ["Al", "1a", 0.3328, 0.331, 0.7081], ["Al", "1a", 0.5014, 0.497, 0.8732], ["Al", "1a", 0.5019, 0.9967, 0.8728], ["Al", "1a", 0.6643, 0.6685, 0.0388], ["Al", "1a", 0.6662, 0.1633, 0.5433], ["Al", "1a", 0.824, 0.3433, 0.2064], ["Al", "1a", 0.8253, 0.8378, 0.2057], ["O", "1a", 0.0441, 0.4732, 0.6199], ["O", "1a", 0.1585, 0.1678, 0.2818], ["O", "1a", 0.1603, 0.6715, 0.2791], ["O", "1a", 0.1863, 0.1861, 0.7975], ["O", "1a", 0.1896, 0.6209, 0.7959], ["O", "1a", 0.3075, 0.8459, 0.4761], ["O", "1a", 0.3288, 0.3356, 0.459], ["O", "1a", 0.3357, 0.3273, 0.9419], ["O", "1a", 0.3736, 0.8088, 0.9509], ["O", "1a", 0.472, 0.0455, 0.6199], ["O", "1a", 0.4734, 0.4744, 0.619], ["O", "1a", 0.5148, 0.5281, 0.1276], ["O", "1a", 0.5172, 0.9604, 0.1256], ["O", "1a", 0.6256, 0.1872, 0.7968], ["O", "1a", 0.6608, 0.17, 0.2791], ["O", "1a", 0.661, 0.6721, 0.275], ["O", "1a", 0.6695, 0.6641, 0.8053], ["O", "1a", 0.8123, 0.3735, 0.9535], ["O", "1a", 0.8163, 0.8095, 0.9513], ["O", "1a", 0.8419, 0.31, 0.476], ["O", "1a", 0.843, 0.8488, 0.4715], ["O", "1a", 0.952, 0.5278, 0.1279], ["O", "1a", 0.9939, 0.0089, 0.1439], ["O", "1a", 0.9957, 0.9927, 0.6133]], "relaxed_in": "r²SCAN+U (U = 2.5 eV on Fe)", "starting_structure": "a calculated one from the Materials Project"}, "values": {"electron_mass_mₑ": 6.7, "electron_masses_by_direction_mₑ": {"along a": 4.4, "at 14° from the normal to the ac plane": 8.7, "at 13° from the normal to the ab plane": 9.8}, "electron_density_of_states_mass_mₑ": 2.3, "effective_density_of_conduction_states_at_300_K_per_cm3": 8.7e+19, "conduction_bottom_at": "Γ", "distance_to_the_next_conduction_band_of_its_spin_eV": 0.1, "distance_to_the_conduction_bottom_of_the_other_spin_eV": 0.01, "hole_mass_mₑ": 7.9, "hole_masses_by_direction_mₑ": {"at 11° from a": 5.1, "at 11° from the normal to the ac plane": 5.4, "along c": "over 50"}, "hole_density_of_states_mass_mₑ": 3.6, "effective_density_of_valence_states_at_300_K_per_cm3": 1.7e+20, "valence_top_at": "zone-boundary point k = (0.5, 0.5, 0)", "distance_to_the_next_valence_band_of_its_spin_eV": 0.25, "distance_to_the_valence_top_of_the_other_spin_eV": 0.12}, "ground_state": {"method": "r²SCAN+U", "program": "dft", "energy_above_hull_meV_per_atom": 14, "magnetic_order": "ferrimagnetic"}, "notes_on_the_results": {"notes": ["Holes, whose edge lies at the zone-boundary point k = (0.5, 0.5, 0): 5.10 mₑ at 11° from a, 5.38 at 11° from the normal to the ac plane and over 100000 along c, with a harmonic mean of 7.86. Their density-of-states mass, that of one band with both spins which would hold as many carriers as all their valleys do, is 3.63 mₑ. At the edge's own wavevector, the next band of its spin lies 0.42 eV lower. Among the states within 0.1 eV of the edge, that vertical distance falls to about 0.25 eV. The other spin's edge lies about 0.12 eV lower.", "The remaining notes are on the crystal's structure and ground state.", "The crystal's structure is within 0.1 Å of space group Cm.", "The crystal's relaxation began in space group P3m1 with 42 atoms in the primitive cell, and didn't keep that symmetry.", "The crystal lies 14 meV per atom above another structure of this formula, one from the Materials Project in space group I4_1/amd.", "The lowest calculated mixture of competing phases rests on the fitted energy of Fe, with which that metal's compounds are usually off by 0.1 eV for each of its atoms, and seldom by over 0.3. Alloys and other metal-rich compounds of Fe are left out in r²SCAN+U, and one of them might lower the mixture.", "Its opposed Fe moments are equal, as in an antiferromagnet, and it counts as ferrimagnetic only because no symmetry relates their sites."], "on_the_method": {"known_error": "We have no test on magnets or on bands as narrow as its electrons' and holes', whose masses depend strongly on the functional and the U, and whose real carriers often hop as small polarons."}}, "run_times": {"this_property": ["r²SCAN+U single point with band energies, 5 runs (42 atoms, 112 k-points, spin-polarised): from 5.6 min (bands at 71 k-points) to 8.3 min (bands at 320 k-points) on 16 vCPUs, summing to 36 min.", "BoltzTraP2, band interpolation and Boltzmann transport (42 atoms, 11 bands, 351 irreducible k-points): 7 s on 4 vCPUs (Intel Xeon).", "Together these used 9.6 vCPU-hours."]}}